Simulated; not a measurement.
{"formula": "YHfCo2", "space_group": "P4/mmm", "property": "optical response and colour of a metal", "method": {"name": "r²SCAN", "program": "dft", "known_error": "In our tests on 21 metals, its reflectance near 633 nm missed the measured one by 4 percentage points in the median, but by 19 to 28 in copper, TiN and AuAl₂, and in an earlier test by 38 in VN."}, "notes": ["The spectrum is that of independent particles, without local fields or spin–orbit coupling. The free electrons' damping isn't calculated, but taken as 0.1 eV. The transitions between bands are smeared by 0.1 eV, and their lifetimes, which would smooth peaks and dips, are left out.", "A reflectance is a flat surface's at normal incidence, and the colour is that of its mirror reflection in daylight. They and ε are means over polarisations. The film is free-standing and has that mean ε, and the sunlight is AM1.5G. The sphere is far smaller than the wavelength, and a value for a range is a mean over photon energy.", "These are the figures of the magnetic order that is given, and can change much with that order. The plasma energy and colour can be far off if the moments are false.", "The lowest plasmon is taken as the first energy at which ε₁ rises through zero with an ε₂ under 2, or under 5 if that zero is sharp. The strongest peak of energy loss can lie far higher. Over 8 eV ε₁ often grazes zero, so the plasmon can be many eV wide, and another zero could have counted. Its energy hasn't been tested against measurement.", "The remaining notes are on the crystal's structure and ground state.", "r²SCAN puts the magnetic metals Cr, Fe and Co too low in energy beside many of their compounds, so one that has been made can seem unstable, most of all where that element is among its competing phases.", "r²SCAN can give a metal moments that are too large, or that the real one lacks, and can choose the wrong order."], "caution": "The crystal's structure or ground state is in some doubt; see the notes after the results.", "structure": {"cell": {"a": 3.246, "c": 6.622}, "sites": [["Y", "1a", 0, 0, 0], ["Hf", "1b", 0, 0, 0.5], ["Co", "2h", 0.5, 0.5, 0.2799]], "relaxed_in": "r²SCAN", "starting_structure": "a calculated one from the Alexandria database"}, "values": {"unscreened_plasma_energy_of_free_electrons_eV": 4.64, "polarisation_of_plasmon_and_onset": "none, as they are those of the mean ε", "lowest_plasmon_eV": 13.7, "interband_onset_eV": null, "reflectance_percent": {"450 nm": 45, "550 nm": 46, "633 nm": 46, "650 nm": 46}, "permittivity_at_633_nm": {"ε1": 8.1, "ε2": 17}, "interband_ε2": {"0.5 eV": 32, "0.75 eV": 10, "1 eV": 6.5, "1.25 eV": 7.3, "1.5 eV": 12, "2 eV": 17, "3 eV": 15, "5 eV": 11}, "colour_CIELAB": {"L*": 74, "a*": -1, "b*": 1, "C*": 1}, "sunlight_absorbed_by_an_opaque_piece_percent": 50, "daylight_through_a_10_nm_film_percent": 26, "width_of_hyperbolic_range_eV": 0.0, "absorption_of_a_small_sphere_in_water_um2_per_um3": {"400 to 700 nm": 12, "700 to 1350 nm": 8.2}, "mean_interband_ε2_from_800_to_2500_nm": 11}, "ground_state": {"method": "r²SCAN", "program": "dft", "energy_above_hull_meV_per_atom": 11, "magnetic_order": "ferromagnetic", "kind_of_order_is_decided_in_this_method": false}, "notes_on_the_results": {"notes": ["The free electrons' plasma energy is 4.64 eV (4.7 across c and 4.6 along c). The mean ε₁ first rises through zero at 1.15 eV, but with an ε₂ of 7.8 that is too damped to count as a plasmon. The lowest zero that is sharp, or has little loss, is the plasmon at 13.70 eV.", "Up to 8 eV, the mean ε₂ of the transitions between bands has a local peak of 17 at 2.3 eV. It is already over 1 at 0.3 eV, the lowest energy that is looked at, so no onset is given. A clear window, in which it stays under 1 just above the plasmon, is looked for only where the plasmon lies under 5 eV.", "Between 0.5 and 5 eV, a small sphere of it in water absorbs with its most prominent peak at 1.10 eV, where its cross-section for each volume is 14 μm² per μm³ and ε is −3.6 + 7.7i for the polarisation that absorbs most. By 5 eV that cross-section has risen further, to 46. The sphere's plasmon needs ε₁ near −3.5 and a small ε₂.", "From 4.26 eV to 4.34 eV, ε₁ is negative for one polarisation and positive for another, and that is the widest of several such stretches. But to count as hyperbolic it has to be larger in size than ε₂ in both, and no such range is 0.05 eV wide. Within that stretch it comes nearest at 4.31 eV, where ε is −0.54 + 13i across c and 0.46 + 13i along c.", "The remaining notes are on the crystal's structure and ground state.", "The magnetic order is undecided, since the lowest states are too close to rank with confidence."]}, "run_times": {"this_property": ["r²SCAN single point with independent-particle optics (4 atoms, 3,072 k-points, 1,536-point k-mesh for the optics, 81 bands, k·p interpolation between the k-points, spin-polarised): 1.9 min on 4 vCPUs (AMD EPYC)."]}}